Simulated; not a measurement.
{"formula": "Cs2CuAuCl6", "space_group": "I4/mmm", "property": "relaxed structure and formation energy", "method": {"name": "r²SCAN+rVV10", "program": "dft"}, "notes": ["A learned potential took the relaxation's first steps, and DFT finished it. No distortion of lower symmetry was looked for, except any that an order of spins or orbitals brings, so the crystal may be unstable against one.", "The values with spin–orbit coupling rest on a further run, with no atom moved. All the others leave it out.", "The hull is built from a list of measured and predicted phases of these elements, in the same method. Most of those were relaxed by a learned potential and then loosely by DFT, which in a few left the potential's cell as it was.", "In our tests the cohesive energies of 22 transition metals missed by 0.4 eV per atom on average, and a compound carries its elements' errors in proportion.", "A label such as Cl1 counts that element's sites, in the structure's order.", "The formation energy is relative to bcc Cs, fcc Cu, fcc Au and Cl₂ molecules.", "r²SCAN binds monovalent Cu in halides too weakly against divalent Cu and the metal, by 0.3 to 0.5 eV for each Cu atom in our tests against measurement. So it makes the real CuCl, CuBr and CuI unstable, and halides with less Cu too stable.", "r²SCAN+rVV10 puts Cu's and Ag's filled d levels too high, so such a compound's gap is typically 1 to 2 eV too narrow, and can close."], "caution": "Some of these results are doubtful; see the notes after them.", "structure": {"cell": {"a": 7.111, "c": 10.666}, "sites": [["Cs", "4d", 0, 0.5, 0.25], ["Cu", "2a", 0, 0, 0], ["Au", "2b", 0, 0, 0.5], ["Cl", "4e", 0, 0, 0.2037], ["Cl", "8h", 0.2654, 0.2654, 0]], "relaxed_in": "r²SCAN+rVV10", "before_relaxation": {"source": "a calculated one from the Open Quantum Materials Database", "space_group": "I4/mmm", "cell": {"a": 7.315, "c": 11.026}, "sites": [["Cs", "4d", 0, 0.5, 0.25], ["Cu", "2a", 0, 0, 0], ["Au", "2b", 0, 0, 0.5], ["Cl", "4e", 0, 0, 0.1962], ["Cl", "8h", 0.2707, 0.2707, 0]]}}, "values": {"formation_energy_eV_per_atom": -1.408, "energy_above_hull_meV_per_atom": 0, "cohesive_energy_eV_per_atom": 3.15, "band_gap_eV": 0.38, "gap_is_direct": false, "least_direct_gap_eV": 0.42, "density_g_per_cm3": 4.55, "volume_Å3_per_atom": 26.97, "magnetic_order": "none", "formation_energy_with_spin_orbit_eV_per_atom": -1.411, "band_gap_with_spin_orbit_eV": 0.38, "least_direct_gap_with_spin_orbit_eV": 0.43, "dimensions_of_bonding": 3, "is_polar": false, "nearest_neighbours_Å": {"Cu–Cl": 2.17, "Au–Cl": 2.36, "Cs–Cl": 3.59}, "neighbours": {"Cs": "12 Cl (4 at 3.59 and 8 at 3.67 Å) [CsCl₁₂ cuboctahedron]", "Cu": "6 Cl (2 at 2.17 and 4 at 2.67 Å, the nearest two 180° apart) [CuCl₆ octahedron, uneven bonds]", "Au": "6 Cl (4 at 2.36 and 2 at 3.16 Å) [AuCl₄ square]", "Cl1": "1 Cu at 2.17 Å, 1 Au at 3.16 Å (Cu–Cl–Au 180°) and 4 Cs at 3.59 Å", "Cl2": "1 Au at 2.36 Å, 1 Cu at 2.67 Å (Au–Cl–Cu 180°) and 4 Cs at 3.67 Å"}, "lowest_mixture_of_other_formulas": [{"formula": "CsAuCl3", "space_group": "I4/mmm", "share_of_atoms": 0.5, "formation_energy_eV_per_atom": -1.32, "structure_is_from": "the Materials Project"}, {"formula": "CsCuCl3", "space_group": "P6_122", "share_of_atoms": 0.5, "formation_energy_eV_per_atom": -1.479, "structure_is_from": "the Materials Project"}], "energy_above_that_mixture_meV_per_atom": -9}, "notes_on_the_results": {"notes": ["With a gap as narrow as this crystal's, r²SCAN+rVV10 can put the wrong valley lowest, as it does in Ge.", "Through its 6 Cl, Cu shares corners with 6 Au. Through its 6 Cl, Au shares corners with 6 Cu. That count leaves out Cs.", "Learned potentials relaxed some other structures of this formula and put them higher, and DFT didn't calculate them. The nearest is in space group Fm-3m, and is estimated to lie about 60 meV per atom higher.", "The relaxed crystal is itself among the listed phases, one from Alexandria.", "No moments survive from a start with parallel spins.", "The band gap is indirect, from a point near k = (0.39, 0, 0) to a point near k = (0.5, 0, 0). At their nearest, the two edges' k-points lie 0.10 Å⁻¹ apart. The least direct gap lies at a point near k = (0.46, 0, 0). Here k is in the reciprocal axes of the conventional cell.", "Spin–orbit coupling changes the gap by at most a third, and on average narrows the direct gaps by under a third of the least one, so the bands are taken not to be inverted by it."], "on_the_method": {"known_error": "On compounds with a large volume per atom in our tests, it missed measured formation enthalpies by 0.06 eV per atom and volumes by 1.7% on average. Its competing phases and elements may have used any of our builds. Put on one zero, their energies agreed within 0.13 meV per atom in nine of ten, but about one magnetic run in fifty ended in another state."}}, "run_times": {"relaxation_and_ground_state": ["The learned potential PET-MAD, first guess at the structure, which DFT may not use (10 atoms): 10 s on 4 vCPUs (AMD EPYC).", "r²SCAN+rVV10 single point, 4 runs (10 atoms): from 9 s (75 k-points) to 15 s (75 k-points, spin-polarised) on 4 vCPUs (Intel Xeon), summing to 50 s.", "r²SCAN+rVV10 relaxation (10 atoms, 75 k-points, 6 steps): 22 s on 4 vCPUs (Intel Xeon).", "r²SCAN+rVV10 single point with band energies (10 atoms, 72 k-points, bands at 63 k-points): 8 s on 16 vCPUs (Intel Xeon).", "r²SCAN+rVV10 single point with band energies (10 atoms, 72 k-points, bands at 15 k-points): 11 s on 4 vCPUs (Intel Xeon).", "r²SCAN+rVV10+SOC single point with band energies, 2 runs (10 atoms, 75 k-points): 7 s (bands at 11 k-points) and 14 s (with a search for the band edges over many further k-points) on 16 vCPUs.", "Together these used 14 vCPU-minutes."]}}